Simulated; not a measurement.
{"formula": "Hf4CoCu3", "space_group": "Pmm2", "property": "relaxed structure and formation energy", "method": {"name": "r²SCAN", "program": "dft", "known_error": "On magnetic metals in our tests, it missed measured formation enthalpies by 0.08 eV per atom and volumes by 2% on average. Its competing phases and elements may have used any of our builds. Put on one zero, their energies agreed within 0.13 meV per atom in nine of ten, but about one magnetic run in fifty ended in another state."}, "notes": ["A learned potential took the relaxation's first steps, and DFT finished it. No distortion of lower symmetry was looked for, except any that an order of spins or orbitals brings, so the crystal may be unstable against one.", "The values with spin–orbit coupling rest on a further run, with no atom moved and the spins started along c. All the others leave it out.", "The hull is built from a list of measured and predicted phases of these elements, in the same method. Most of those were relaxed by a learned potential and then loosely by DFT, which in a few left the potential's cell as it was.", "In our tests the cohesive energies of 22 transition metals missed by 0.4 eV per atom on average, and a compound carries its elements' errors in proportion.", "The states at the Fermi level are averaged over about 0.1 eV.", "A label such as Hf1 counts that element's sites, in the structure's order.", "The formation energy is relative to hcp Hf, ferromagnetic fcc Co (lower in r²SCAN than its usual form) and fcc Cu.", "Our list of phases has no other structure of this formula, so none was compared.", "r²SCAN puts the magnetic metals Cr, Fe and Co too low in energy beside many of their compounds, so one that has been made can seem unstable, most of all where that element is among its competing phases. In our tests, the formation energies of CoSb, Co₂P, Zr₂Co, HfCo₂, FeGe, FeSi and Cr₃Si lay about 0.1 to 0.2 eV per atom above measured ones, but those of Pt's alloys with Cr or Fe (CrPt₃, FePt, FePt₃ and Fe₃Pt) lay about as far below.", "r²SCAN can give a metal moments that are too large, or that the real one lacks, and can choose the wrong order."], "values": {"formation_energy_eV_per_atom": -0.175, "energy_above_hull_meV_per_atom": 61, "cohesive_energy_eV_per_atom": 5.41, "band_gap_eV": 0.0, "states_at_fermi_level_per_eV_per_atom": 0.72, "unenhanced_sommerfeld_coefficient_mJ_per_K2_per_mol_of_atoms": 1.69, "density_g_per_cm3": 12.02, "volume_Å3_per_atom": 16.64, "magnetic_order": "antiferromagnetic", "kind_of_order_is_decided_in_this_method": true, "net_moment_μB_per_formula_unit": 0.0, "formation_energy_with_spin_orbit_eV_per_atom": -0.182, "band_gap_with_spin_orbit_eV": 0.0, "states_at_fermi_level_with_spin_orbit_per_eV_per_atom": 0.71, "dimensions_of_bonding": 3, "is_polar": true, "nearest_neighbours_Å": {"Cu–Cu": 2.57, "Hf–Co": 2.61, "Co–Cu": 2.63, "Hf–Cu": 2.69}, "neighbours": {"Hf1": "1 Co at 2.61 Å, 6 Cu (4 at 2.74 and 2 at 2.82 Å) and 6 Hf (2 at 3.22 and 4 at 3.31 Å)", "Hf2": "7 Cu (4 at 2.72, 1 at 2.73 and 2 at 2.75 Å) and 6 Hf (2 at 3.22 and 4 at 3.40 Å)", "Hf3": "5 Cu (4 at 2.69 and 1 at 2.87 Å), 2 Co at 2.71 Å and 8 Hf (2 at 3.22, 4 at 3.40 and 2 at 3.46 Å)", "Hf4": "4 Co at 2.69 Å, 3 Cu (2 at 2.73 and 1 at 2.80 Å) and 6 Hf (2 at 3.22 and 4 at 3.31 Å)", "Co": "7 Hf (1 at 2.61, 4 at 2.69 and 2 at 2.71 Å) and 2 Cu at 2.63 Å", "Cu1": "2 Co at 2.63 Å and 7 Hf (4 at 2.69 and 3 at 2.73 Å)", "Cu2 and Cu3": "4 Cu (2 at 2.57 and 2 at 3.22 Å) and 7 Hf at 2.72 to 2.87 Å"}, "shortest_distances_of_other_pairs_Å": {"Co–Co": 3.22}, "lowest_mixture_of_other_formulas": [{"formula": "Hf7Cu10", "space_group": "Cmce", "share_of_atoms": 0.49, "formation_energy_eV_per_atom": -0.19, "structure_is_from": "the Materials Project"}, {"formula": "Hf2Cu", "space_group": "I4/mmm", "share_of_atoms": 0.26, "formation_energy_eV_per_atom": -0.153, "structure_is_from": "the Materials Project"}, {"formula": "HfCo", "space_group": "Pm-3m", "share_of_atoms": 0.25, "formation_energy_eV_per_atom": -0.412, "structure_is_from": "the Materials Project"}], "energy_above_that_mixture_meV_per_atom": 61}, "structure": {"cell": {"a": 3.218, "b": 4.151, "c": 9.966}, "sites": [["Hf", "1a", 0, 0, 0], ["Hf", "1b", 0, 0.5, 0.3032], ["Hf", "1c", 0.5, 0, 0.5197], ["Hf", "1d", 0.5, 0.5, 0.7981], ["Co", "1a", 0, 0, 0.7385], ["Cu", "1b", 0, 0.5, 0.5772], ["Cu", "1c", 0.5, 0, 0.2318], ["Cu", "1d", 0.5, 0.5, 0.0794]], "relaxed_in": "r²SCAN", "before_relaxation": {"source": "a calculated one from the Alexandria database", "space_group": "Pmm2", "cell": {"a": 3.239, "b": 4.169, "c": 9.99}, "sites": [["Hf", "1a", 0, 0, 0], ["Hf", "1b", 0, 0.5, 0.3077], ["Hf", "1c", 0.5, 0, 0.5216], ["Hf", "1d", 0.5, 0.5, 0.7988], ["Co", "1a", 0, 0, 0.7411], ["Cu", "1b", 0, 0.5, 0.5798], ["Cu", "1c", 0.5, 0, 0.2339], ["Cu", "1d", 0.5, 0.5, 0.0799]]}}, "run_times": {"relaxation_and_ground_state": ["The learned potential PET-OMat, first guess at the structure, which DFT may not use (8 atoms): 10 s on 4 vCPUs (AMD EPYC).", "r²SCAN single point, 9 runs (8 atoms): from 15 s (324 k-points, light settings) to 2.3 min (324 k-points, spin-polarised, light settings) on 4 vCPUs, summing to 12 min.", "r²SCAN single point, 12 runs (spin-polarised): from 25 s (16 atoms, 162 k-points, light settings) to 3.8 min (8 atoms, 672 k-points) on 16 vCPUs, summing to 16 min.", "r²SCAN relaxation, 2 runs (spin-polarised): 31 s (8 atoms, 294 k-points, 5 steps) and 1.9 min (16 atoms, 140 k-points, 4 steps) on 16 vCPUs.", "r²SCAN single point with band energies (16 atoms, 336 k-points, bands at 198 k-points, spin-polarised): 2.1 min on 16 vCPUs (AMD EPYC).", "r²SCAN single point with density of states (16 atoms, 70 k-points, 560-point k-mesh for the density of states, spin-polarised): 72 s on 16 vCPUs (AMD EPYC).", "r²SCAN+SOC single point with density of states (16 atoms, 70 k-points, 560-point k-mesh for the density of states): 2.5 min on 16 vCPUs (AMD EPYC).", "Together these used 7.1 vCPU-hours."]}}